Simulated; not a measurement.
{"formula": "Ti2V4Au3C3", "space_group": "C2/c", "property": "Bader charges", "method": {"name": "r²SCAN, with Bader's analysis of the density", "program": "our DFT code", "known_error": "In our tests on over 100 crystals, our DFT code's and VASP's mean charges of an element differed by 0.01 e in the median, and by about 0.3 e at most, in perchlorates, where our DFT code's match a calculation with all the electrons."}, "notes": ["A Bader charge is not an oxidation state: in a salt it's usually smaller, and in an alloy it also counts how the atoms share the space.", "Our own script averages the atoms' charges, and gives any maximum of the density on a bond between two like atoms of a non-metal or metalloid to those atoms.", "Electrons between the atoms, as in an electride, count as an atom's unless the density has a maximum there.", "The values leave out spin–orbit coupling."], "values": {"mean_charges_e": {"Ti": 1.6, "V": 1.33, "Au": -0.95, "C": -1.89}, "mean_basin_volumes_Å3": {"Ti": 9.0, "V": 9.3, "Au": 21.6, "C": 11.4}}, "structure": {"cell": {"a": 8.945, "b": 5.176, "c": 13.634, "beta": 102.56}, "sites": [["Ti", "8f", 0.0509, 0.0812, 0.9091], ["V", "8f", 0.1092, 0.4121, 0.0779], ["V", "8f", 0.2265, 0.4197, 0.4221], ["Au", "4e", 0, 0.5626, 0.25], ["Au", "8f", 0.1777, 0.0953, 0.2508], ["C", "4c", 0.25, 0.25, 0], ["C", "8f", 0.0845, 0.253, 0.5]], "relaxed_in": "r²SCAN", "starting_structure": "a calculated one from the Open Quantum Materials Database"}, "ground_state": {"method": "r²SCAN", "program": "our DFT code", "energy_above_hull_meV_per_atom": 48, "magnetic_order": "none"}, "run_times": {"this_property": ["Our DFT code, r²SCAN single point with Bader charges (24 atoms, 300 k-points): 46 s on 16 vCPUs (Intel Xeon)."]}}